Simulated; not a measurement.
{"formula": "HfCo4P2", "space_group": "P4_2/mnm", "property": "orbital make-up of the electronic states", "method": {"name": "r²SCAN, with Löwdin's projections of the states", "program": "our DFT code", "known_error": "In our tests on 61 crystals, our DFT code and VASP agreed within 0.05 eV on a centre and 1 point on a share nine times in ten, but another choice of orbitals often changes a share by 10 to 60% of itself, and typically moves a centre by 0.1 eV, or by 0.3 for an early metal's d and 0.7 for a metal's p."}, "notes": ["Our DFT code projects the states on free atoms' orbitals, made orthogonal by Löwdin's method, and our own script averages over energy, so counts and shares are approximate.", "A shell's centre is the mean energy of the middle 80% of its filled states, over all its element's atoms, and its marks are the means around their 10% and 90% points. Its count includes its share of the bonds, so a formally empty shell has one too.", "Energies are from the Fermi level, and states are counted down to −12 eV, or −17 for Hf 5d and P 3p. A shell may have gaps between its marks, so its centre is a mean and needn't be a level. Weight in a distant band can pull a mark far out, and the centre too.", "Densities of states are of both spins, and are converged to about 5%, except beside narrow peaks and in dips. Those at the Fermi level are averaged over about 0.1 eV, so beside a steep edge they take in its tail.", "The rest of the states lies in shells that aren't named, such as most elements' outer s, or in no orbital, as between the atoms. Most metals' empty p shells aren't projected on, so their neighbours' counts and shares take in part of that weight.", "These states are calculated without spin–orbit coupling, which would split Hf 5d.", "The remaining notes are on the crystal's structure and ground state.", "r²SCAN puts the magnetic metals Cr, Fe and Co too low in energy beside many of their compounds, so one that has been made can seem unstable, most of all where that element is among its competing phases.", "r²SCAN can give a metal moments that are too large, or that the real one lacks, and can choose the wrong order."], "structure": {"cell": {"a": 6.857, "c": 3.522}, "sites": [["Hf", "2a", 0, 0, 0], ["Co", "8i", 0.1636, 0.5793, 0], ["P", "4f", 0.2784, 0.2784, 0]], "relaxed_in": "r²SCAN", "starting_structure": "a calculated one, made by putting other elements into a structure from the Materials Project or the Crystallography Open Database and relaxing it with the learned potential PET-OMat"}, "values": {"filled_shells": {"Hf 5d": {"electrons_per_atom": 3.3, "centre_eV": -3.58, "lower_mark_eV": null, "upper_mark_eV": -0.8}, "Co 3d": {"electrons_per_atom": 7.9, "centre_eV": -2.41, "lower_mark_eV": -4.9, "upper_mark_eV": -0.7}, "P 3p": {"electrons_per_atom": 3.8, "centre_eV": -5.73, "lower_mark_eV": -7.6, "upper_mark_eV": -2.4}}, "states_at_the_fermi_level_per_eV_per_atom": 0.53, "mean_states_per_eV_per_atom_in_ranges_from_the_fermi_level": {"−1.5 to 0 eV": 1.08, "−0.3 to 0 eV": 0.49, "0 to 0.3 eV": 0.61, "0 to 1.5 eV": 0.64}, "shares_at_the_fermi_level_percent": {"Co 3d": 73, "Hf 5d": 13, "P 3p": 9, "the rest": 6}, "states_at_the_fermi_level_per_eV_per_atom_of_its_element": {"Hf 5d": 0.47, "Co 3d": 0.67, "P 3p": 0.16}}, "ground_state": {"method": "r²SCAN", "program": "our DFT code", "energy_above_hull_meV_per_atom": 66, "magnetic_order": "antiferromagnetic"}, "notes_on_the_results": {"notes": ["Part of Hf 5d lies far down, among the s bands, which pull its lower mark down to −9.3 eV, so that isn't given as a value.", "Within 1.5 eV of the Fermi level the density of states, per eV and atom and averaged over about 0.1 eV, is highest (1.57) at −1.20 eV. It stays above half of that from −1.98 to −0.43 eV, which reaches beyond those 1.5 eV. Within 1.5 eV of the Fermi level it is lowest (0.42) at +1.20 eV."]}, "run_times": {"this_property": ["Our DFT code, r²SCAN single point with density of states (14 atoms, 250 k-points, 1,900-point k-mesh for the density of states, spin-polarised): 54 s on 16 vCPUs (AMD EPYC)."]}}